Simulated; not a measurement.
{"formula": "KCoS2", "space_group": "P-3m1", "property": "band gap", "method": {"name": "HSE06, without phonons or spin–orbit coupling, but for the values that name the coupling", "program": "dft", "known_error": "In our tests on eight compounds of Cr, Fe, Co or Ni without moments, HSE06's gap was always wider than the measured one, by 0.5 to 2.3 eV, about as much as it lay above plain r²SCAN's."}, "notes": ["If this gap lies between the filled and the empty d levels of Co, HSE06 may overstate it, since in pyrite it sets such levels over 1 eV farther apart than GW does (Zhang and Jiang, 2021, Front. Chem. 9, 747972).", "HSE06's band edges were sought on its k-mesh, at points where the ground state's bands lie at or near their edges, and where its own levels pointed to a narrower gap. So a place that symmetry doesn't fix is usually taken from those bands, and is only rough.", "Coordinates of k are in the reciprocal axes of the conventional cell."], "caution": "The crystal's structure or ground state is in some doubt; see the notes after the results.", "structure": {"cell": {"a": 3.482, "c": 7.016}, "sites": [["K", "1a", 0, 0, 0], ["Co", "1b", 0, 0, 0.5], ["S", "2d", "1/3", "2/3", 0.3381]], "relaxed_in": "r²SCAN", "starting_structure": "a calculated one from the Alexandria database"}, "values": {"band_gap_eV": 2.17, "gap_type": "indirect", "valence_top_at": "Γ", "conduction_bottom_at": "near k = (0.25, 0, 0.33)", "least_direct_gap_eV": 2.77, "least_direct_gap_at": "near k = (0.22, 0, 0.22)", "band_gap_with_spin_orbit_eV": 2.17}, "ground_state": {"method": "r²SCAN", "program": "dft", "energy_above_hull_meV_per_atom": 49, "band_gap_eV": 1.32, "magnetic_order": "none"}, "notes_on_the_results": {"notes": ["Spin–orbit coupling doesn't change the gap in r²SCAN on this structure, and so is taken not to change HSE06's.", "The remaining notes are on the crystal's structure and ground state.", "Another structure of this formula, one built by analogy in space group C2/c, lies 17 meV per atom below the crystal."]}, "run_times": {"this_property": ["HSE06 single point with band energies (4 atoms, 243 k-points, bands at 7 k-points): 14 s on 16 vCPUs (Intel Xeon).", "r²SCAN+SOC single point with band energies (4 atoms, 196 k-points, with a search for the band edges over many further k-points): 13 s on 4 vCPUs (Intel Xeon).", "Together these used 4.6 vCPU-minutes.", "Of these, the runs added for a study of the band edges with spin–orbit coupling (methods run: r²SCAN+SOC) used 52 vCPU-seconds.", "A calculation may also rest on runs that weren't added for it."]}}